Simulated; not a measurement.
{"formula": "K2SrNpS4", "space_group": "P2/m", "property": "band gap", "method": {"name": "HSE06, without phonons or spin–orbit coupling", "program": "dft", "known_error": "We have no test on such magnets, and in our tests on four magnetic dioxides of actinides HSE06 missed the measured gap by 0.3 eV on average."}, "notes": ["The least direct gap is taken within one spin.", "Spin–orbit coupling, which is left out, splits a partly filled f shell, and may change this gap markedly.", "Coordinates of k are in the reciprocal axes of the conventional cell.", "The remaining notes are on the crystal's structure and ground state.", "A partly filled 5f shell has several states in r²SCAN, and a calculation can end in one that is up to 0.1 eV per atom above the lowest, with another gap and another ranking of the magnetic orders.", "The ground state's moments on neptunium are the spins alone, without the orbital moments that spin–orbit coupling brings. The real moments on neptunium, and their order, may be quite different, or they may vanish.", "r²SCAN puts the filled 5f levels of neptunium too high and the empty ones too low, so the real gap may be much wider than r²SCAN's.", "r²SCAN+rVV10 can choose the wrong magnetic order, or give one to a crystal that really has none."], "caution": "Some of these results are doubtful; see the notes after them.", "values": {"band_gap_eV": 2.29, "gap_type": "indirect", "valence_top_at": "Γ", "conduction_bottom_at": "zone-boundary point k = (0, 0.5, 0.5)", "least_direct_gap_eV": 2.65, "least_direct_gap_at": "zone-boundary point k = (0.5, 0, −0.5)", "band_gap_with_spin_orbit_eV": null}, "structure": {"cell": {"a": 7.315, "b": 4.164, "c": 7.588, "beta": 108.09}, "sites": [["K", "1a", 0, 0, 0], ["K", "1e", 0.5, 0.5, 0], ["Sr", "1f", 0, 0.5, 0.5], ["Np", "1g", 0.5, 0, 0.5], ["S", "2m", 0.2645, 0, 0.7083], ["S", "2n", 0.2837, 0.5, 0.2955]], "relaxed_in": "r²SCAN+rVV10", "starting_structure": "a calculated one from the Alexandria database"}, "ground_state": {"method": "r²SCAN+rVV10", "program": "dft", "energy_above_hull_meV_per_atom": 26, "band_gap_eV": 0.94, "band_gap_with_spin_orbit_eV": 0.99, "magnetic_order": "ferromagnetic", "kind_of_order_is_decided_in_this_method": false}, "notes_on_the_results": {"notes": ["Both edges belong to the majority spin.", "HSE06's state is the lower of two that were found with the d or f orbitals filled differently, by 14 meV per atom.", "HSE06 with spin–orbit coupling isn't set up here for magnets. The change that the coupling makes in r²SCAN+rVV10 would leave a gap of 2.34 eV, but what it does to this partly filled shell there needn't hold in HSE06.", "The remaining notes are on the crystal's structure and ground state.", "The magnetic order is undecided, since the lowest states are too close to rank with confidence."]}, "run_times": {"this_property": ["HSE06 single point with band energies, 2 runs (8 atoms, 45 k-points, bands at 8 k-points, spin-polarised): 2.7 to 2.9 min each on 16 vCPUs (Intel Xeon).", "PBEsol+U single point, 2 runs (8 atoms, 12 k-points, spin-polarised): 5 to 8 s each on 4 vCPUs (AMD EPYC).", "PBEsol+U search for the lowest filling of the orbitals (8 atoms, 12 k-points, spin-polarised, light settings): 39 s on 4 vCPUs (AMD EPYC).", "Together these used 93 vCPU-minutes."]}}